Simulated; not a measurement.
{"formula": "DyOF", "space_group": "R-3m", "property": "elastic stiffness", "method": {"name": "r²SCAN, from the stresses under strains of about 1% with the atoms relaxed, at 0 K", "program": "our DFT code", "known_error": "In our tests of r²SCAN on semiconductors and insulators without moments, the bulk modulus was typically 6% from the measured one (167 crystals), and the shear modulus 4%, mostly too high (57)."}, "notes": ["The constants are the independent ones, in Voigt's notation, with x along a and y in the plane of a and b.", "The first three moduli are a polycrystal's, as Hill's means of Reuss's and Voigt's bounds, and they give the sound speeds and the Debye temperature. The hydrostatic bulk modulus is a single crystal's, in the limit of zero pressure. The minimum conductivity is Cahill's estimate of what vibrations alone would carry in the same solid fully disordered, at high temperature, and isn't the crystal's.", "An elastically stable crystal can still have unstable vibrations.", "With 4f held in the core, any softening from those electrons' order or their response to a strain is left out. In our tests on 19 such crystals of trivalent lanthanides, eight of them elements, the bulk modulus was typically 4% from the measured one.", "The remaining notes are on the crystal's structure and ground state.", "Dy is calculated as trivalent, with its 4f electrons held in the core, so their moment and levels are left out. Its PAW file is pslibrary's, regenerated with an added f projector that was set by agreement with VASP.", "The gap in r²SCAN is usually too narrow, but the 4f levels that are left out, above all Pr's and Tb's, can really lie inside a wide gap, and make the real one narrower still."], "structure": {"cell": {"a": 3.789, "c": 18.845}, "sites": [["Dy", "6c", 0, 0, 0.2417], ["O", "6c", 0, 0, 0.1213], ["F", "6c", 0, 0, 0.3696]], "relaxed_in": "r²SCAN", "starting_structure": "a calculated one from the Materials Project"}, "values": {"bulk_modulus_GPa": 154, "shear_modulus_GPa": 73.0, "young_modulus_GPa": 189, "poisson_ratio": 0.3, "elastically_stable": true, "elastic_constants_GPa": {"C11": 256, "C12": 111, "C13": 107, "C33": 228, "C44": 86.0, "C14": 25.3}, "density_g_per_cm3": 8.4, "hydrostatic_bulk_modulus_GPa": 154, "bulk_modulus_bounds_GPa": [154, 154], "shear_modulus_bounds_GPa": [69.5, 76.6], "universal_anisotropy_index": 0.51, "bulk_over_shear_modulus": 2.11, "young_moduli_along_x_y_z_GPa": [175, 175, 166], "linear_compressibilities_along_x_y_z_per_TPa": [1.99, 1.99, 2.53], "longitudinal_sound_speed_km_per_s": 5.47, "transverse_sound_speed_km_per_s": 2.95, "mean_sound_speed_km_per_s": 3.29, "debye_temperature_K": 417, "minimum_lattice_thermal_conductivity_W_per_m_K": 1.1}, "measured": ["Measured on DyOF (phase not stated): density 8.18 g/cm³."], "ground_state": {"method": "r²SCAN", "program": "our DFT code", "energy_above_hull_meV_per_atom": 0, "magnetic_order_without_4f_moments": "none"}, "run_times": {"this_property": ["Our DFT code, r²SCAN relaxation in a fixed cell for the elastic constants, 4 runs (6 atoms, 256 k-points): from 9 s (4 steps) to 44 s (5 steps) on 4 vCPUs, summing to 77 s."]}}